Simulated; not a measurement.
{"material": "amorphous In₇₉Zn₁₄Ga₇ oxide", "family": "amorphous oxide semiconductors", "design": {"base": "In", "second": "Zn", "second_percent": 14, "third": "Ga", "third_percent": 7, "fourth": null, "fourth_percent": 0}, "nominal_atomic_percent": {"Ga": 2.88, "In": 32.51, "O": 58.85, "Zn": 5.76}, "method": "One cell of this glass, which learned potentials quenched from the melt and DFT then relaxed. One cell's values scatter about the glass's. Springs kept the hot anions from pairing. So fast a quench leaves more disorder than a real glass has, and the composition may really crystallise or unmix. VASP then calculated the cells in r²SCAN+rVV10 at one k-point, without spin. A cell counts as relaxed if no force is over 0.15 eV/Å. A learned potential proposes how the ions follow a strain or a field, and directions in which it slides are pinned. That can leave one cell's modulus a fifth too high. The moduli are Voigt's averages, an upper bound. Neighbours are counted within 1.32 times the cation's usual distance to its three nearest anions, and their means are over the cations. The mean bond length averages each kind of bond's median. The formation energy is from the elements' crystals and molecules, whose runs had their own cutoff and k-meshes, with no correction. The electrons' responses are plain r²SCAN's. The spectrum is of independent electrons on a finer mesh, with the empty bands raised by HSE06's shift. Tauc's line is fitted where α is 30,000 to 200,000 per cm, and no gap is given where it ends well below the cells' lowest transitions. The index is at 633 nm, from ε∞ in a finite field, with that spectrum's dispersion.", "check_against_measurements": {"summary": "Against measurements on dense films and bulk glasses of oxides and oxynitrides, this method's mean error, and its root-mean-square error in a change, were: density 1% low and 5% (45 cases); Young's modulus 18% low and 21% (29 cases); index 1% high and 3% (34 cases); dielectric constant κ 3% low and 37% (76 cases); Tauc gap 13% low and 23% (31 cases, and 1 with no value). Over amorphous materials of all sorts, they were 1% high and 2% for 50 bond lengths, and 1% high and 13% for 53 coordination numbers. No formation energy or thermal conductivity was compared.", "properties": {"density": {"bar": "met", "least_change_taken_as_resolved": "12%"}, "Young's modulus": {"bar": "missed, with an error in a change of 21% (23% among films), against a bar of 11% and 64% for predicting no change", "least_change_taken_as_resolved": "26%"}, "refractive index": {"bar": "missed, with an error in a change of 4.1% among films, against a bar of 3.5% and 19% for predicting no change", "least_change_taken_as_resolved": "7%"}, "dielectric constant κ": {"bar": "missed, with an error in a change of 37% (45% among films), against a bar of 15% and 90% for predicting no change", "least_change_taken_as_resolved": "57%"}, "mean bond length": {"bar": "missed, with an error in a change of 2.7% among films, against a bar of 2% and 22% for predicting no change", "least_change_taken_as_resolved": "4%"}, "mean coordination number": {"bar": "missed, with an error in a change of 13% (15% among films), against a bar of 10% and 69% for predicting no change", "least_change_taken_as_resolved": "17%"}}}, "atoms_in_the_cell": {"Ga": 3, "In": 33, "O": 60, "Zn": 6}, "density_g_per_cm3": 6.704, "youngs_modulus_gpa": 104.712, "mean_coordination": 5.452, "mean_bond_length_angstrom": 2.135, "formation_energy_ev_per_atom": -1.774, "bulk_modulus_gpa": 117.071, "shear_modulus_gpa": 38.755, "failures": [], "structure_from_the_learned_potential": {"cubic_cell_side_angstrom": 10.987, "positions_angstrom": {"Ga": [[1.397, 9.079, 8.748], [0.212, 8.378, 0.659], [8.983, 4.435, 3.492]], "In": [[2.969, 2.946, 0.531], [3.949, 10.914, 10.185], [5.738, 2.686, 9.811], [1.944, 9.541, 3.148], [0.986, 5.927, 8.05], [8.77, 2.394, 10.294], [6.523, 7.361, 9.608], [7.842, 1.465, 5.188], [9.773, 0.262, 7.871], [6.607, 10.44, 8.233], [2.51, 3.677, 3.964], [3.565, 5.782, 10.048], [6.155, 4.71, 1.263], [3.136, 6.506, 2.079], [10.729, 8.98, 5.862], [1.827, 0.692, 6.064], [10.667, 1.055, 3.505], [5.914, 6.688, 3.786], [10.824, 3.429, 6.13], [8.163, 10.071, 0.107], [4.065, 7.97, 7.844], [5.052, 1.833, 6.656], [7.617, 7.766, 6.243], [8.171, 9.134, 3.276], [1.025, 2.845, 9.132], [0.221, 4.906, 0.734], [8.734, 6.843, 0.922], [7.681, 1.407, 2.151], [5.317, 8.765, 1.346], [6.44, 4.742, 7.295], [4.435, 0.819, 2.377], [0.488, 0.674, 0.181], [4.813, 9.783, 5.237]], "O": [[4.59, 6.97, 0.454], [10.483, 1.5, 9.384], [3.745, 10.134, 1.177], [2.296, 5.138, 0.735], [4.736, 5.045, 2.895], [1.595, 8.03, 1.771], [6.124, 8.564, 7.621], [3.661, 8.108, 5.876], [0.933, 2.396, 4.577], [8.409, 8.253, 10.136], [4.703, 1.544, 0.378], [9.566, 4.27, 10.646], [3.762, 0.232, 6.44], [1.018, 7.947, 4.543], [2.334, 7.259, 8.98], [0.642, 10.576, 4.741], [7.229, 4.781, 3.154], [6.468, 0.233, 6.217], [9.985, 4.932, 4.951], [9.938, 5.626, 2.331], [5.265, 0.94, 8.74], [0.686, 10.363, 7.443], [3.168, 9.647, 8.746], [6.081, 1.727, 3.464], [9.206, 7.932, 4.76], [6.52, 8.73, 4.645], [3.527, 10.659, 3.87], [9.551, 8.813, 1.533], [8.047, 6.444, 8.038], [6.41, 6.103, 5.718], [5.975, 9.4, 10.276], [3.108, 2.421, 2.494], [0.137, 7.824, 7.737], [9.257, 0.839, 0.786], [4.819, 3.511, 7.938], [6.711, 3.115, 5.831], [8.749, 0.104, 3.806], [2.276, 1.301, 10.108], [0.811, 2.89, 0.453], [6.908, 10.349, 1.807], [4.001, 3.282, 5.329], [9.609, 1.65, 6.322], [7.127, 2.799, 0.625], [2.29, 4.467, 9.002], [0.803, 0.04, 2.09], [4.299, 7.918, 3.11], [0.451, 9.626, 10.284], [1.586, 2.476, 7.137], [4.653, 4.141, 10.859], [9.092, 2.589, 3.362], [8.145, 0.326, 9.296], [10.674, 6.791, 10.826], [7.491, 3.476, 8.793], [1.909, 5.601, 3.589], [7.25, 5.825, 10.876], [5.067, 6.231, 8.564], [8.918, 9.395, 7.194], [7.087, 7.58, 2.175], [10.573, 4.36, 8.036], [1.937, 5.312, 6.304]], "Zn": [[5.676, 3.62, 4.15], [9.426, 7.94, 8.599], [2.474, 6.79, 5.172], [3.094, 3.951, 7.091], [10.929, 6.422, 3.967], [8.873, 4.975, 9.027]]}}, "structure_relaxed_by_dft": {"cubic_cell_side_angstrom": 10.984, "positions_angstrom": {"Ga": [[1.394, 9.078, 8.744], [0.214, 8.378, 0.659], [8.98, 4.436, 3.492]], "In": [[2.971, 2.945, 0.532], [3.96, 10.914, 10.185], [5.737, 2.686, 9.806], [1.944, 9.537, 3.154], [0.98, 5.928, 8.05], [8.768, 2.39, 10.29], [6.519, 7.354, 9.605], [7.843, 1.468, 5.188], [9.779, 0.265, 7.873], [6.617, 10.44, 8.222], [2.511, 3.672, 3.965], [3.566, 5.777, 10.045], [6.155, 4.708, 1.259], [3.133, 6.498, 2.081], [10.724, 8.983, 5.853], [1.831, 0.691, 6.065], [10.662, 1.05, 3.499], [5.912, 6.684, 3.786], [10.833, 3.435, 6.122], [8.165, 10.069, 0.111], [4.06, 7.971, 7.844], [5.049, 1.832, 6.656], [7.615, 7.764, 6.245], [8.168, 9.133, 3.277], [1.027, 2.842, 9.123], [0.221, 4.897, 0.733], [8.732, 6.837, 0.923], [7.676, 1.413, 2.151], [5.313, 8.764, 1.346], [6.436, 4.74, 7.289], [4.443, 0.818, 2.379], [0.492, 0.676, 0.184], [4.812, 9.779, 5.237]], "O": [[4.596, 6.965, 0.455], [10.487, 1.5, 9.382], [3.743, 10.134, 1.176], [2.291, 5.135, 0.73], [4.718, 5.043, 2.894], [1.613, 8.031, 1.759], [6.117, 8.562, 7.618], [3.664, 8.101, 5.872], [0.918, 2.408, 4.557], [8.401, 8.252, 10.138], [4.714, 1.546, 0.382], [9.572, 4.259, 10.638], [3.763, 0.228, 6.441], [1.022, 7.954, 4.543], [2.329, 7.256, 8.984], [0.642, 10.579, 4.737], [7.218, 4.786, 3.152], [6.468, 0.232, 6.209], [9.976, 4.939, 4.96], [9.938, 5.622, 2.33], [5.271, 0.937, 8.734], [0.689, 10.361, 7.436], [3.173, 9.645, 8.755], [6.078, 1.733, 3.47], [9.203, 7.93, 4.765], [6.521, 8.726, 4.643], [3.527, 10.658, 3.87], [9.548, 8.806, 1.543], [8.046, 6.445, 8.029], [6.406, 6.101, 5.719], [5.972, 9.396, 10.278], [3.114, 2.418, 2.494], [0.132, 7.821, 7.723], [9.258, 0.84, 0.795], [4.818, 3.514, 7.943], [6.719, 3.121, 5.833], [8.752, 0.096, 3.82], [2.284, 1.299, 10.1], [0.808, 2.876, 0.477], [6.902, 10.354, 1.813], [3.997, 3.267, 5.331], [9.606, 1.663, 6.33], [7.128, 2.806, 0.63], [2.283, 4.468, 9.001], [0.795, 0.018, 2.086], [4.29, 7.918, 3.115], [0.422, 9.631, 10.27], [1.588, 2.475, 7.13], [4.654, 4.142, 10.856], [9.084, 2.586, 3.365], [8.146, 0.333, 9.303], [10.675, 6.783, 10.815], [7.488, 3.479, 8.789], [1.888, 5.591, 3.574], [7.249, 5.822, 10.869], [5.064, 6.224, 8.557], [8.905, 9.399, 7.2], [7.081, 7.575, 2.172], [10.572, 4.357, 8.031], [1.919, 5.302, 6.296]], "Zn": [[5.677, 3.624, 4.152], [9.432, 7.943, 8.608], [2.478, 6.78, 5.159], [3.1, 3.957, 7.091], [10.927, 6.426, 3.971], [8.882, 4.976, 9.016]]}}, "run_times": ["melt and quench on the learned potential PET-MAD-S 1.6 (with VASP's single points, to correct its pressure), 6 runs (100 to 102 atoms): 1,996 to 6,715 s each on 16 vCPUs (AMD EPYC, Intel Xeon).", "r²SCAN+rVV10 relaxation in VASP, 6 runs (100 to 102 atoms): 1,311 to 6,887 s each on 16 vCPUs (AMD EPYC, Intel Xeon).", "r²SCAN response to a field in VASP, 4 runs (100 to 102 atoms): 2,704 to 3,437 s each on 16 vCPUs (AMD EPYC).", "r²SCAN+rVV10 force constants in VASP, 4 runs (100 to 102 atoms): 1,096 to 5,267 s each on 16 vCPUs (AMD EPYC, Intel Xeon).", "r²SCAN+rVV10 elastic constants in VASP, 6 runs (100 to 102 atoms): 3,069 to 12,330 s each on 16 vCPUs (AMD EPYC).", "HSE06 levels in VASP, 4 runs (100 to 102 atoms): 275 to 416 s each on 16 vCPUs (AMD EPYC, Intel Xeon).", "r²SCAN optical spectrum in VASP, 4 runs (100 to 102 atoms): 1,403 to 2,159 s each on 16 vCPUs (AMD EPYC, Intel Xeon)."]}